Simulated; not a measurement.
{"formula": "TaO2", "space_group": "I4_1/a", "property": "Seebeck coefficient against doping and temperature", "of": {"carriers": "electrons"}, "method": {"name": "Boltzmann equation at a constant relaxation time, on r²SCAN's bands with spin–orbit coupling", "program": "The DFT code and BoltzTraP2 26.3.1", "known_error": "In our tests on 18 doped crystals with gaps under 1 eV in r²SCAN, it missed 76 measured coefficients by 24 μV/K in the median, and nine in ten by under 100. Our checks add no k-points between the lines that a note describes, so a value can occasionally be off by several times what they show, above all where many bands cross near an edge, as in a supercell."}, "notes": ["The undoped values hang on the gap, and the coefficient above all on the assumption that electrons and holes have the same relaxation time. At 300 K they hold only for a perfect crystal, since a real one's defects can outnumber so few carriers.", "Each mass is that of one parabolic band with as many electrons and the same conductivity or Seebeck coefficient. Those are of the electrons alone, and count the undoped crystal's own among them.", "The values without an axis are for grains of all orientations side by side.", "While one sign of carrier conducts, the coefficient depends on how the relaxation time changes with energy, and not on its length. The second set of values has scattering in proportion to the density of states, which in doped crystals missed measurements by more, nearly always falling short, and sometimes had the wrong sign.", "Doping only moves the Fermi level in the static crystal's bands, which is crude at 10²¹ per cm³. Phonon drag and polarons are left out, and whether the crystal can be so doped or so heated isn't calculated."], "caution": "Some of these results are doubtful; see the notes after them.", "values": {"net_doping_per_cm3": [1e+18, 1e+19, 1e+20, 1e+21], "seebeck_coefficient_microvolt_per_K": {"300 K": [-720, -522, -326, -148], "600 K": [-446, -581, -401, -205], "900 K": [-239, -294, -400, -232]}, "seebeck_coefficient_with_scattering_by_density_of_states_microvolt_per_K": {"300 K": [-677, -479, -285, -122], "600 K": [-441, -554, -373, -184], "900 K": [-268, -314, -387, -218]}, "seebeck_coefficient_by_axis_microvolt_per_K": {"a": {"300 K": [-720, -522, -327, -150], "600 K": [-552, -590, -404, -209], "900 K": [-317, null, null, null]}, "c": {"300 K": [-720, -522, -325, -141], "600 K": [-254, -558, -393, -197], "900 K": [-95, -165, -369, -218]}}, "conductivity_over_relaxation_time_1e18_per_ohm_m_s": {"300 K": [0.01, 0.1, 1.0, 9.8], "600 K": [0.026, 0.1, 0.97, 9.5], "900 K": [0.33, 0.36, 0.97, 8.7]}, "conductivity_over_relaxation_time_by_axis_1e18_per_ohm_m_s": {"a": {"300 K": [0.011, 0.11, 1.1, 10], "600 K": [0.025, 0.11, 1.0, 10], "900 K": [0.32, null, null, null]}, "c": {"300 K": [0.0096, 0.096, 0.96, 9.1], "600 K": [0.028, 0.091, 0.86, 8.4], "900 K": [0.34, 0.36, 0.84, 7.3]}}, "undoped_seebeck_coefficient_microvolt_per_K": {"300 K": -433, "600 K": -308, "900 K": -232}, "undoped_seebeck_coefficient_with_scattering_by_density_of_states_microvolt_per_K": {"300 K": -348, "600 K": -314, "900 K": -262}, "undoped_seebeck_coefficient_by_axis_microvolt_per_K": {"a": {"300 K": -784, "600 K": -458, "900 K": -312}, "c": {"300 K": null, "600 K": null, "900 K": -87}}, "undoped_conductivity_over_relaxation_time_1e18_per_ohm_m_s": {"300 K": 1.3e-05, "600 K": 0.022, "900 K": 0.32}, "undoped_conductivity_over_relaxation_time_by_axis_1e18_per_ohm_m_s": {"a": {"300 K": 1.1e-05, "600 K": 0.021, "900 K": 0.31}, "c": {"300 K": 1.7e-05, "600 K": 0.026, "900 K": 0.34}}, "undoped_carriers_of_each_sign_per_cm3": {"300 K": 830000000000000.0, "600 K": 1.6e+18, "900 K": 2.6e+19}, "fermi_level_above_the_conduction_band_bottom_eV": {"300 K": [-0.15, -0.09, -0.03, 0.05], "600 K": [-0.32, -0.24, -0.12, 0.01], "900 K": [-0.33, -0.32, -0.22, -0.03]}, "conductivity_mass_in_electron_masses": {"300 K": [2.7, 2.7, 2.7, 2.9], "600 K": [2.9, 2.9, 2.9, 3.0], "900 K": [3.2, 3.2, 3.2, 3.3]}, "seebeck_mass_in_electron_masses": {"300 K": [5.8, 5.8, 5.8, 6.0], "600 K": [5.3, 5.3, 5.2, 5.0], "900 K": [4.4, 4.4, 4.4, 4.2]}, "highest_power_factor_over_relaxation_time_1e10_W_per_m_K2_s": {"300 K": 21, "600 K": 40, "900 K": 46}, "doping_at_that_power_factor_per_cm3": {"300 K": 1e+21, "600 K": 1e+21, "900 K": 1e+21}, "seebeck_coefficient_at_that_power_factor_microvolt_per_K": {"300 K": -148, "600 K": -205, "900 K": -232}, "gap_of_these_bands_eV": 0.67}, "structure": {"origin_choice": 2, "cell": {"a": 13.748, "c": 5.946}, "sites": [["Ta", "16f", 0.1152, 0.1244, 0.4745], ["Ta", "16f", 0.1252, 0.3834, 0.2236], ["O", "16f", 0.0121, 0.3742, 0.9901], ["O", "16f", 0.0263, 0.3756, 0.503], ["O", "16f", 0.1249, 0.0246, 0.7488], ["O", "16f", 0.125, 0.012, 0.2574]], "relaxed_in": "r²SCAN", "starting_structure": "a calculated one from the Open Quantum Materials Database"}, "ground_state": {"method": "r²SCAN", "program": "dft", "energy_above_hull_meV_per_atom": 44, "magnetic_order": "none"}, "notes_on_the_results": {"notes": ["The undoped crystal's own electrons and holes change the coefficient by 10 μV/K or more up to 10¹⁹ per cm³ at 600 K and up to 10²⁰ at 900 K, and the second set's often at heavier doping and lower temperature too. Those values hang on the gap, and on giving electrons and holes the same relaxation time. r²SCAN usually makes a gap too narrow. HSE06 gives these bands a gap of 1.32 eV.", "The bands have a gap of 0.67 eV, against a gap of 0.69 eV without spin–orbit coupling.", "Within 0.3 eV of their bottom, the conduction bands have minima at the zone-boundary point k = (1, 0, 0) (one valley, shared by 2 bands), at Γ (one valley, 0.09 eV higher), at the zone-boundary point k = (1, 0, 0) (one valley, shared by 2 bands, 0.12 eV higher) and at Γ (one valley, 0.12 eV higher). Here k is in the reciprocal axes of the conventional cell. Valleys with a barrier of under 15 meV between them count as one. Where two bands cross, the interpolation can make the crossing look like a valley.", "The sums count the calculated bands' states within 1.2 eV of the band edges, with BoltzTraP2's limit on the Fermi function's argument (fd._FD_XMAX) set to 60. For the second set, our script finds the mean squared velocity at each energy in bins of 0.005 meV, on up to eight randomly shifted k-meshes.", "BoltzTraP2 interpolated the bands from 340 k-points that symmetry leaves distinct, and misses further points near the edges by about 1 meV. The crystal's lattice planes lie up to 9.7 Å apart, so each k-point near a band edge was put on a line of 12 across the zone, at right angles to those planes. As a check, the sums were repeated with lines of half as many, with other random shifts. That changes the given tables of Seebeck coefficients and conductivities by 5% or less, with a coefficient's size taken as at least 86 μV/K and at most 500. Any that it changes by over 5%, or doesn't give, is null, as is an axis's coefficient wherever its conductivity is. So is any mass or power factor that rests on one, or itself changes by over 10%, or whose best doping isn't settled.", "The highest power factor is sought among the dopings of 10¹⁷ to 10²¹ per cm³ that give the coefficient the carriers' own sign, and leave the Fermi level within 0.5 eV of the gap. At 300, 600 and 900 K it is still rising at one of those limits.", "The remaining notes are on the crystal's structure and ground state.", "At its size, the gap in r²SCAN is typically 20 to 40% too narrow, by our tests, and can be under half the real one."]}, "run_times": {"this_property": ["r²SCAN+SOC single point with band energies, 3 runs (48 atoms, 45 k-points): from 1.9 min (bands at 38 k-points) to 5.0 min (bands at 97 k-points) on 16 vCPUs (Intel Xeon), summing to 8.8 min.", "r²SCAN+SOC single point with band energies, 3 runs (48 atoms, 45 k-points): from 2.4 min (bands at 79 k-points) to 6.1 min (bands at 78 k-points) on 16 vCPUs (Intel Xeon), summing to 14 min.", "BoltzTraP2, band interpolation and Boltzmann transport, 2 runs (48 atoms, 19 bands): 8 s (340 irreducible k-points) and 8 s (196 irreducible k-points) on 4 vCPUs (AMD EPYC).", "BoltzTraP2, band interpolation and search for valleys (48 atoms, 19 bands, 110 irreducible k-points): 2 s on 4 vCPUs (Intel Xeon).", "Together these used 6.2 vCPU-hours."]}}